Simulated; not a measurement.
{"title": "Selective deposition: binding and first reactions of MoF₆ [molybdenum hexafluoride] on bare amorphous HfO₂", "notation": "A star marks what is bound to the surface.", "series": [{"series": "Selective deposition: MoF₆ [molybdenum hexafluoride] on each surface", "what_changes": "the surface"}, {"series": "Selective deposition: each precursor on bare amorphous HfO₂", "what_changes": "the precursor"}], "method": {"slab": "The slab was cut from a glass that the learned potential PET-MAD-S 1.6 quenched from the melt, and that r²SCAN+rVV10 relaxed to zero stress. Its lower part is held, and carries three split water molecules. That potential placed the water, and annealed the slab, and r²SCAN+rVV10 then chose among several forms. For this record DFT relaxed all but the 49 held atoms of the slab's 93 (Hf₂₈H₆O₅₉), in a periodic cell of 11.05 by 10.82 Å at 92° (1.19 nm²) that is 30 Å high.", "dft": "Plane-wave PAW DFT, with a cutoff of 570 eV (around which the plane waves fade out), the Γ point alone, Gaussian smearing of 0.01 eV and a dipole correction. Each gas is one molecule in a box, at the same cutoff. Structures were converged on r²SCAN+rVV10's own forces, to 0.03 eV/Å unless a doubt says otherwise, by our optimiser, in which a learned potential only chooses the next point. Each energy is then a single point with a search for lower electronic states, magnetic ones included. The values in HSE06-D3(BJ), optB88-vdW, rev-vdW-DF2 and ωB97M-V are such single points on r²SCAN+rVV10's structures, and not those methods' own minima or saddles. ωB97M-V was run only where r²SCAN+rVV10 gives the slab a gap of over 1.2 eV in all the states concerned.", "search_for_poses": "Poses of the whole molecule were proposed by the learned potential PET-MAD-S 1.6.0 and another learned potential, from 240 starts and by brief heating. DFT relaxed 5 of the lowest. The bound state is the lowest that stayed whole, of those and of the reactions' own starts, and a lower one may exist.", "search_for_reactions": "The sorts of reaction were chosen by rule, from the molecule's groups and the face's sites. Each was searched with the potential PET-MAD (PET-MAD-S 1.6, learned from r²SCAN without spin), with D3(BJ) added, from many docked starts at a few sites of each kind and from the lowest poses, by climbing from half-made bonds and by driving them. A second search with a learned potential proposed further paths. DFT followed the likeliest paths of the likeliest sorts, going by their tops and by how firmly their products are held. A product is its own path's, where one was joined, and a lower one may lie at another site. A saddle has a negative curvature in DFT, and was followed down on both sides unless its outcome says otherwise. No barrier was searched for between the gas, the bound state and a path's own start. A lower path, or another reaction altogether, may exist.", "warnings": "The optimiser's points go through the program's interface for dynamics, which can warn of a trajectory's energy whenever the search jumps to an unrelated structure. A real change of electronic state at a given structure shows against its single point, and is then listed as a doubt.", "states": "All of these are r²SCAN+rVV10's, unless a key names another method. An atom's number is its place in the cell, and a bonded neighbour is any atom within about 1.3 times the sum of the covalent radii, which at a saddle can be a mere contact. Energies count from the surface before the step, with any arriving gas far away. An imaginary wavenumber is from DFT's curvature along a direction that the optimiser's model gave, so its size is a lower limit. A slab's gap and edges are those of the whole thin slab at its k-points, surface states and underside included, so they aren't the material's own. Where a molecule has no bound empty level, its LUMO is a state of its box. The dipole is the whole cell's, and is positive where its positive end is on top. Positions are those of the molecule and the atoms that hold it, with the vacuum along +z."}, "known_errors": ["This method's transition states missed our check against measurements: r²SCAN+rVV10 put 18 of 19, mostly of small molecules on silicon and metals, lower against the gas than experiments do, and was off by 0.38 eV on average (76% of their mean size, or 3.7 decades in a rate at 250 °C), and rev-vdW-DF2 by 0.30 eV (59%). A second check judged r²SCAN+rVV10's mean errors by pass marks that we fixed beforehand. Its measurements are mostly of small molecules, and its desorptions mostly of weakly bound ones, near 200 K. The 55 free-energy barriers to desorption from metals were 22% off, mostly too high, which passes, but is no better than guessing one value for all (rev-vdW-DF2 was 30% off, mostly too low, and misses). Without Au and Ag r²SCAN+rVV10's error is 32%, which would miss. The 31 on bare oxides and graphite were 18% off, which passes (rev-vdW-DF2 was 29% off, and misses). The 20 prefactors of desorption were 1.5 decades off, mostly too high, which only just passes, but is no better than guessing one value for all. The 16 free-energy barriers to a first reaction on metals were 26% off, mostly too low, which misses (rev-vdW-DF2 was 26% off, mostly too low, and misses). The 14 free-energy barriers to a layer's decomposition on metals were 51% off, mostly too high, which misses, and is no better than guessing one value for all (rev-vdW-DF2 was 50% off, and misses). The worst was four times too high, in a perfect layer that left its fragments no free site, and 3 more layers gave no value. The 10 chances that a precursor reacts at a collision were 4.2 decades off, too high in 8, which misses, and is no better than guessing one value for all (rev-vdW-DF2 was 4.0 decades off, too high in 8, and misses). About half of those references are our estimates from the dose that saturates a face, whereas the calculation is for its best site. The 12 chances that H₂ or CH₄ reacts at a collision with a metal were 1.6 decades off, too high in 12, which passes (rev-vdW-DF2 was 1.0 decades off, too high in 10, and passes). The 43 full layers' densities were 27% off, which misses. On metals the outcome was right for 42 of 43 molecules that react on heating, and 18 of 27 that leave whole, which misses. Another 5 of its slowest cases hadn't ended. No rate was checked for a precursor of Mo, Ru or Hf, on a native oxide, or for any precursor on a layer.", "In r²SCAN+rVV10, 39 bound states moved by 0.02 eV on average (1% of the binding), and by 0.2 eV at most. The tops of 34 fastest reactions moved by 0.11 eV (11% of the barrier): four were lower by 0.1 to 0.5 eV, and three were higher, the worst by 0.8 and 1.2 eV. Once a slower reaction's top fell by 0.5 eV, which made it the fastest. Both searches share their potentials and their rules for sites, so they can miss the same path.", "Outside the rates, energies are electronic ones, extrapolated to no smearing, with no zero-point, thermal or entropy terms and no spin–orbit coupling. They hold for this slab and coverage, and the slab's size wasn't varied for this case.", "The face is one ideal slab, without steps, defects or impurities other than any that its description names, and it carries one such molecule in each cell.", "These are calculated steps on ideal slabs, and no forecast of whether or where a film grows, even where the methods agree. A rule that we built on such steps called 22 of 50 published cases of selective deposition rightly (44%), where always saying “no selectivity” gets 25."], "doubts": ["This is one patch of 1.2 nm² of one glass, whose sites differ from each other and from other patches'.", "Some of these results are doubtful; see the notes after them."], "binding": {"value": {"quantity": "adsorption energy, which is negative where it binds. With its sign turned it's the barrier to desorption, if none lies in the way of adsorption", "eV": {"r²SCAN+rVV10": -3.09, "HSE06-D3(BJ)": -3.0, "optB88-vdW": -2.63, "rev-vdW-DF2": -2.43, "ωB97M-V": -3.12}, "agreement": "The slab's 5 methods with dispersion agree on the sign, and span 0.69 eV, or 22% of r²SCAN+rVV10's value."}, "relaxed_poses_above_the_lowest_in_r²SCAN+rVV10_eV": "0.00 (it reacted), 0.52 (it reacted), 0.80, 0.93 (it reacted), 0.97. These are the relaxations' own energies, before any search for a lower magnetic state.", "held_by": "1 bond between its Mo and the face's O and 4 bonds between its F and the face's Hf", "shortest_distances_Å": {"its Mo to the face's O": 1.72, "its F to the face's Hf": 2.14}, "its_most_stretched_bond": "Mo–F, by 17%", "states": {"the surface alone": {"bonded_neighbours_Å": {"Hf74": "O77 1.99, O82 2.01, O72 2.01, O58 2.03, O66 2.26", "O82": "Hf64 1.97, Hf74 2.01"}, "bader_charges_e": {"Hf74": 2.66, "O82": -1.26}, "gap_eV": {"r²SCAN+rVV10": 4.29, "HSE06-D3(BJ)": 5.35}, "band_edges_from_the_vacuum_eV": {"r²SCAN+rVV10": {"highest_filled": -7.09, "lowest_empty": -2.8}, "HSE06-D3(BJ)": {"highest_filled": -7.79, "lowest_empty": -2.43}}, "dipole_e_Å": -0.37}, "the free molecule": {"bonded_neighbours_Å": {"Mo94": "F99 1.83, F100 1.83, F96 1.83, F98 1.83, F97 1.83, F95 1.83", "F95": "Mo94 1.83"}, "bader_charges_e": {"Mo94": 3.25, "F95": -0.54}, "homo_lumo_gap_eV": {"r²SCAN+rVV10": 4.87, "HSE06-D3(BJ)": 6.23}}, "the bound molecule": {"bonded_neighbours_Å": {"Hf74": "O72 1.97, O77 1.97, O66 2.03, O58 2.17, F95 2.14, F100 2.27", "O82": "Mo94 1.72, Hf64 2.25", "Mo94": "O82 1.72, F98 1.82, F96 1.83, F97 1.85, F100 2.12, F99 2.12, F95 2.13", "F95": "Mo94 2.13, Hf74 2.14"}, "bader_charges_e": {"Hf74": 2.73, "O82": -0.9, "Mo94": 3.08, "F95": -0.72, "sum over the atoms from the gas": -0.74}, "gap_eV": {"r²SCAN+rVV10": 2.21, "HSE06-D3(BJ)": 3.2}, "dipole_e_Å": -0.84}}, "vibrations": {"method": "r²SCAN+rVV10, harmonic, with imaginary wavenumbers written as negative", "moving_atoms": "F6MoO", "zero_point_energy_less_the_reactants_eV": 0.05, "wavenumbers_per_cm": [929, 733, 690, 666, 538, 504, 436, 406, 393, 365, 348, 322, 317, 293, 255, 218, 201, 169, 160, 132, 120, 78, 72, 68]}, "positions_Å": "O58 4.33 0.17 14.83; Hf64 2.53 -0.76 14.72; O66 6.29 1.83 14.69; O72 5.52 3.27 16.98; Hf74 5.22 1.43 16.36; O77 6.78 0.30 16.78; Hf79 1.84 3.10 15.20; O82 2.24 -0.15 16.87; Mo94 2.11 0.99 18.16; F95 4.22 0.71 18.11; F96 0.39 0.69 18.70; F97 2.55 2.52 19.10; F98 2.47 -0.08 19.59; F99 0.89 2.30 17.03; F100 3.12 2.20 16.74"}, "reactions": [{"sort": "a reaction in which its Mo–F bond parts", "equation": "MoF₆ → MoF₅* + F*", "reacting_bonds": {"where_the_path's_search_began": "as in a pose that reacted while it was relaxed", "bonds_to_break": ["Mo94–F99"], "pairs_that_the_search_drew_together": ["Mo94–O82", "F99–Hf84"]}, "outcome": "No barrier was found along this path. DFT followed it downhill to the reacted state. It starts 0.89 eV below the reactants apart, with the gas's nearest atom 2.2 Å from one of the surface's. That took a rough scan of the bonds' lengths out of a shallow minimum, which rose by no more than 0.03 eV. The product has a lower form, which a learned potential found and DFT relaxed, and the way to it wasn't calculated. The reaction energy is that form's.", "doubts": ["Some of these results are doubtful; see the notes after them."], "values": [{"quantity": "reaction energy with all the products on the surface, from the reactants apart", "eV": {"r²SCAN+rVV10": -3.57, "HSE06-D3(BJ)": -3.59, "optB88-vdW": -3.18, "rev-vdW-DF2": -3.02}, "agreement": "The slab's 4 methods with dispersion agree on the sign, and span 0.57 eV, or 16% of r²SCAN+rVV10's value."}], "notes": ["HSE06-D3(BJ)'s values are less sure, since the program warned of the path's end and the settled product (dispersion reference change)."], "states": [{"state": "the path's start", "is": "a minimum", "energy_eV": -0.89, "lengths_Å": {"Mo94–F99": 1.93, "Mo94–O82": 3.82, "F99–Hf84": 2.23}, "bonded_neighbours_Å": {"O82": "Hf64 1.99, Hf74 2.01", "Hf84": "O68 2.01, O83 2.07, O81 2.07, O54 2.07, O78 2.21, F99 2.23", "Mo94": "F95 1.81, F96 1.81, F97 1.82, F100 1.83, F98 1.83, F99 1.93", "F99": "Mo94 1.93, Hf84 2.23"}, "bader_charges_e": {"O82": -1.25, "Hf84": 2.72, "Mo94": 3.21, "F99": -0.67, "sum over the atoms from the gas": -0.1}, "gap_eV": {"r²SCAN+rVV10": 0.14, "HSE06-D3(BJ)": 0.75}, "dipole_e_Å": -0.07}, {"state": "the path's end", "is": "a minimum", "energy_eV": -3.07, "lengths_Å": {"Mo94–F99": 3.17, "Mo94–O82": 1.73, "F99–Hf84": 1.91}, "bonded_neighbours_Å": {"O82": "Mo94 1.73, Hf64 2.30", "Hf84": "F99 1.91, O81 2.04, O68 2.10, O83 2.15, O78 2.17, O54 2.20", "Mo94": "O82 1.73, F98 1.81, F100 1.83, F95 1.85, F97 1.90, F96 2.11", "F99": "Hf84 1.91"}, "bader_charges_e": {"O82": -0.92, "Hf84": 2.75, "Mo94": 3.1, "F99": -0.71, "sum over the atoms from the gas": -0.64}, "gap_eV": {"r²SCAN+rVV10": 1.64, "HSE06-D3(BJ)": 2.68}, "dipole_e_Å": -0.84, "other_bonds_since_the_reactants": "Hf74–F96 formed, and Hf74–O82 parted"}, {"state": "the settled product", "bonded_neighbours_Å": {"O82": "Mo94 1.72, Hf64 2.25", "Hf84": "F99 1.91, O81 2.03, O68 2.07, O78 2.17, O83 2.17, O54 2.26", "Mo94": "O82 1.72, F97 1.81, F98 1.82, F95 1.85, F96 1.99, F100 2.02", "F99": "Hf84 1.91"}, "bader_charges_e": {"O82": -0.88, "Hf84": 2.75, "Mo94": 3.08, "F99": -0.71}, "gap_eV": {"r²SCAN+rVV10": 0.93, "HSE06-D3(BJ)": 1.92}, "dipole_e_Å": -0.65}], "positions_Å": {"the settled product": "O54 0.48 6.83 13.92; Hf64 2.24 10.05 14.71; O68 3.08 8.13 14.23; Hf74 4.88 12.30 16.20; O78 1.01 4.94 15.81; Hf79 1.66 14.02 15.10; O81 3.50 5.33 15.08; O82 2.17 10.64 16.88; O83 1.03 8.61 15.77; Hf84 2.12 6.77 15.47; Mo94 2.01 11.57 18.32; F95 2.45 12.85 19.58; F96 3.99 11.63 18.08; F97 2.09 10.24 19.53; F98 0.20 11.72 18.44; F99 2.80 7.08 17.22; F100 1.87 13.22 17.15"}, "notes_on_the_results": {"doubts": ["Its path starts from a shallow minimum 2.20 eV above the bound molecule in r²SCAN+rVV10, so a molecule that has settled needs at least that much."]}}, {"sort": "scission of its Mo–F bond", "equation": "MoF₆ → MoF₅* + F* (path 1 of 2)", "reacting_bonds": {"where_the_path's_search_began": "with the molecule's Mo brought to an O atom bonded to two Hf, and its F to a Hf atom bonded to five O", "bonds_to_form": ["Mo94–O82", "F99–Hf84"], "bonds_to_break": ["Mo94–F99"]}, "outcome": "One saddle was found on the path.", "doubts": ["Some of these results are doubtful; see the notes after them."], "values": [{"quantity": "barrier, from the bound molecule to the highest saddle", "eV": {"r²SCAN+rVV10": 0.14, "HSE06-D3(BJ)": 0.08, "optB88-vdW": 0.05, "rev-vdW-DF2": 0.02, "ωB97M-V": 0.14}, "agreement": "The slab's 5 methods with dispersion span 0.12 eV, or 86% of r²SCAN+rVV10's value."}, {"quantity": "energy of the highest saddle, from the reactants apart", "eV": {"r²SCAN+rVV10": -2.95, "HSE06-D3(BJ)": -2.93, "optB88-vdW": -2.58, "rev-vdW-DF2": -2.41, "ωB97M-V": -2.97}, "agreement": "The slab's 5 methods with dispersion agree on the sign, and span 0.56 eV, or 19% of r²SCAN+rVV10's value."}, {"quantity": "reaction energy with all the products on the surface, from the reactants apart", "eV": {"r²SCAN+rVV10": -3.32, "HSE06-D3(BJ)": -3.34, "optB88-vdW": -3.03, "rev-vdW-DF2": -2.86, "ωB97M-V": -3.44}, "agreement": "The slab's 5 methods with dispersion agree on the sign, and span 0.58 eV, or 17% of r²SCAN+rVV10's value."}], "notes": ["In the potential, 2 of the 23 paths that were found reached the product with no saddle."], "states": [{"state": "the saddle", "is": "a saddle", "energy_eV": -2.95, "lengths_Å": {"Mo94–O82": 1.79, "F99–Hf84": 1.94, "Mo94–F99": 2.83}, "angles_deg": {"F99–Mo94–O82": 80, "Mo94–F99–Hf84": 132}, "imaginary_wavenumber_per_cm": 29, "bonded_neighbours_Å": {"O82": "Mo94 1.79, Hf64 2.19, Hf74 2.56", "Hf84": "F99 1.94, O68 2.05, O81 2.05, O83 2.14, O78 2.19, O54 2.24", "Mo94": "O82 1.79, F95 1.83, F100 1.83, F96 1.84, F97 1.85, F98 2.03", "F99": "Hf84 1.94"}, "bader_charges_e": {"O82": -1.06, "Hf84": 2.75, "Mo94": 3.12, "F99": -0.73, "sum over the atoms from the gas": -0.48}, "gap_eV": {"r²SCAN+rVV10": 1.92, "HSE06-D3(BJ)": 2.88}, "dipole_e_Å": -0.77, "other_bonds_since_the_reactants": "Hf74–F98 formed, and Hf74–O82 parted"}, {"state": "the path's end", "is": "a minimum", "energy_eV": -3.32, "lengths_Å": {"Mo94–O82": 1.76, "F99–Hf84": 1.91, "Mo94–F99": 3.7}, "bonded_neighbours_Å": {"O82": "Mo94 1.76, Hf64 2.22, Hf74 2.60", "Hf84": "F99 1.91, O81 2.05, O68 2.07, O78 2.15, O83 2.15, O54 2.23", "Mo94": "O82 1.76, F100 1.81, F96 1.83, F97 1.85, F95 1.85, F98 2.03", "F99": "Hf84 1.91"}, "bader_charges_e": {"O82": -1.03, "Hf84": 2.75, "Mo94": 3.14, "F99": -0.72, "sum over the atoms from the gas": -0.5}, "gap_eV": {"r²SCAN+rVV10": 1.37, "HSE06-D3(BJ)": 2.37}, "dipole_e_Å": -0.73, "other_bonds_since_the_reactants": "Hf24–O81, O72–Hf79 and Hf74–F98 formed, and Hf74–O82 parted"}], "notes_on_the_results": {"doubts": ["At the path's start Mo94–F99 parted already. No saddle was located for that, and one may lie higher."]}}, {"sort": "scission of its Mo–F bond", "equation": "MoF₆ → MoF₅* + F* (path 2 of 2)", "outcome": "DFT joined no sound path from the reactants to the product. A proposed top converged to a saddle, which wasn't followed down.", "doubts": ["Some of these results are doubtful; see the notes after them."], "values": [{"quantity": "barrier, from the bound molecule to the highest saddle", "eV": {"r²SCAN+rVV10": 0.73, "HSE06-D3(BJ)": 0.72, "optB88-vdW": 0.64, "rev-vdW-DF2": 0.63}, "agreement": "The slab's 4 methods with dispersion span 0.10 eV, or 14% of r²SCAN+rVV10's value."}, {"quantity": "energy of the highest saddle, from the reactants apart", "eV": {"r²SCAN+rVV10": -2.36, "HSE06-D3(BJ)": -2.28, "optB88-vdW": -1.98, "rev-vdW-DF2": -1.8}, "agreement": "The slab's 4 methods with dispersion agree on the sign, and span 0.56 eV, or 24% of r²SCAN+rVV10's value."}, {"quantity": "reaction energy with all the products on the surface, from the reactants apart", "eV": {"r²SCAN+rVV10": -3.58, "HSE06-D3(BJ)": -3.54, "optB88-vdW": -3.15, "rev-vdW-DF2": -2.95}, "agreement": "The slab's 4 methods with dispersion agree on the sign, and span 0.63 eV, or 18% of r²SCAN+rVV10's value."}], "notes": ["HSE06-D3(BJ)'s values are less sure, since the program warned of the surface after the step (dispersion reference change)."], "states": [{"state": "the saddle", "lengths_Å": {"Mo94–O72": 1.77, "F96–Hf79": 2.02, "Mo94–F96": 2.27}, "imaginary_wavenumber_per_cm": 38, "bonded_neighbours_Å": {"O72": "Mo94 1.77, Hf74 2.12", "Hf79": "O51 1.99, O75 2.02, O78 2.13, O65 2.16, O53 2.20, F96 2.02", "Mo94": "O72 1.77, F97 1.83, F95 1.84, F98 1.84, F99 1.85, F100 2.17, F96 2.27", "F96": "Hf79 2.02, Mo94 2.27"}, "bader_charges_e": {"O72": -1.04, "Hf79": 2.72, "Mo94": 3.12, "F96": -0.74}, "gap_eV": {"r²SCAN+rVV10": 2.21, "HSE06-D3(BJ)": 3.22}, "dipole_e_Å": -0.89}, {"state": "the surface after the step", "is": "a minimum", "energy_eV": -3.58, "lengths_Å": {"Mo94–O72": 1.69, "F95–Hf74": 2.08, "Mo94–F95": 3.41, "O72–Hf74": 4.35}, "bonded_neighbours_Å": {"O72": "Mo94 1.69, Hf55 2.40", "Hf74": "O82 1.96, O77 1.97, O58 1.98, O66 2.28, O51 2.45, F95 2.08", "Mo94": "O72 1.69, F99 1.81, F97 1.81, F96 1.86, F100 2.03, F98 2.07", "F95": "Hf74 2.08, Hf55 2.16"}, "bader_charges_e": {"O72": -0.79, "Hf74": 2.68, "Mo94": 3.07, "F95": -0.76, "sum over the atoms from the gas": -0.78}, "gap_eV": {"r²SCAN+rVV10": 0.52, "HSE06-D3(BJ)": 1.56}, "band_edges_from_the_vacuum_eV": {"r²SCAN+rVV10": {"highest_filled": -6.92, "lowest_empty": -6.4}, "HSE06-D3(BJ)": {"highest_filled": -7.65, "lowest_empty": -6.09}}, "dipole_e_Å": -0.28, "other_bonds_since_the_reactants": "Hf55–F95, Hf79–F98 and Hf84–F100 formed, and Hf55–O72 parted"}], "notes_on_the_results": {"doubts": ["Its saddle is DFT's version of a proposed path's top, and wasn't joined to the reactants and the product, so a higher one may lie on the way."]}}], "rates": {"about": "Rates are by transition-state theory, from each named method's energies on r²SCAN+rVV10's structures, with a value for each temperature. The spread is the range of the methods' logarithms. rev-vdW-DF2 and optB88-vdW are close kin, so their agreement shows little. Gases are ideal, with their translation, rigid rotation, symmetry number and spin. Calculated vibrations are r²SCAN+rVV10's harmonic ones, of the whole molecule and of the surface's light atoms that it engages. A small imaginary one counts as real, and any under 50 cm⁻¹ is raised to that. Estimated vibrations come from a rule of ours, which turns a gas's rigid motions into soft vibrations and is fitted to calculated ones, so their prefactors are only typical ones. On 919 calculated states, most of them outside that fit, it misses the free energy's thermal part by 12% on average (about 13-fold in a rate at 280 °C), and by far more with bulky ligands, so it's shifted to match a like calculated state where there is one. Every site is taken to cover 0.2 nm², to match the calculated one, to ignore its neighbours and to trap each molecule that strikes it while it's empty. Desorption follows from that by detailed balance. “At once” marks a constant over kT/h, about 10¹³ s⁻¹, where this theory fails and no spread is given. A reaction's rate is how fast an unreacted site is converted for good, if that were its only reaction. A product can fall back until its by-product leaves, or until a further step uses it up, which is assumed to take a second. Only the time that a site spends unreacted is counted, so a rate can exceed that step's. A reaction with no barrier, whose product lies below the bound molecule, is taken straight from the gas, with no wait as that molecule, so its rate is an upper limit. The rate includes the wait for a molecule, so it can't exceed the collisions, and methods that all reach that limit may still differ on the barrier. Tunnelling, other conformers and a weakly bound molecule's free gliding are left out, so the spread isn't the whole error. These are single steps on an ideal face, and not rates of growth.", "celsius": [150, 250, 350, 450], "gas_pressure_Pa": 10, "log10_collisions_with_a_site_per_second": [4.2, 4.2, 4.2, 4.1], "the_whole_molecule": {"vibrations": "calculated", "entropy_of_adsorption_J_per_mol_K_at_250_C_and_1_bar": -186, "desorption": {"log10_prefactor_per_second_at_250_C": 17.7, "arrhenius_activation_energy_eV_at_250_C": {"r²SCAN+rVV10": 2.98, "rev-vdW-DF2": 2.32, "optB88-vdW": 2.52, "HSE06-D3(BJ)": 2.89, "ωB97M-V": 3.01}, "log10_rate_constant_per_second": {"r²SCAN+rVV10": [-17.8, -11.0, -6.4, -3.1], "rev-vdW-DF2": [-10.0, -4.7, -1.1, 1.4], "optB88-vdW": [-12.3, -6.6, -2.7, 0.1], "HSE06-D3(BJ)": [-16.8, -10.2, -5.7, -2.5], "ωB97M-V": [-18.1, -11.3, -6.6, -3.3], "spread": [8.1, 6.6, 5.5, 4.7]}}, "log10_share_of_sites_taken_if_it_did_not_react": {"r²SCAN+rVV10": [0.0, 0.0, 0.0, 0.0], "rev-vdW-DF2": [0.0, 0.0, 0.0, 0.0], "optB88-vdW": [0.0, 0.0, 0.0, 0.0], "HSE06-D3(BJ)": [0.0, 0.0, 0.0, 0.0], "ωB97M-V": [0.0, 0.0, 0.0, 0.0], "spread": [0.0, 0.0, 0.0, 0.0]}}, "reactions": [{"equation": "MoF₆ → MoF₅* + F*", "note": "No barrier was found on the path to its product, so its rate is an upper limit.", "vibrations": "calculated", "log10_chance_that_a_colliding_molecule_reacts_before_it_leaves": {"r²SCAN+rVV10": [0.0, 0.0, 0.0, 0.0], "rev-vdW-DF2": [0.0, 0.0, 0.0, 0.0], "optB88-vdW": [0.0, 0.0, 0.0, 0.0], "HSE06-D3(BJ)": [0.0, 0.0, 0.0, 0.0], "spread": [0.0, 0.0, 0.0, 0.0]}, "log10_rate_per_site_per_second_if_it_were_the_only_reaction": {"r²SCAN+rVV10": [4.2, 4.2, 4.2, 4.1], "rev-vdW-DF2": [4.2, 4.2, 4.2, 4.1], "optB88-vdW": [4.2, 4.2, 4.2, 4.1], "HSE06-D3(BJ)": [4.2, 4.2, 4.2, 4.1], "spread": [0.0, 0.0, 0.0, 0.0]}}, {"equation": "MoF₆ → MoF₅* + F* (path 1 of 2)", "note": "By r²SCAN+rVV10 at 250 °C its product mostly falls back, so its rate rests on the assumed further step, and would be higher if that is quicker.", "vibrations": "calculated and estimated", "over_its_transition_state_from_the_bound_molecule": {"log10_prefactor_per_second_at_250_C": 14.4, "log10_rate_constant_per_second": {"r²SCAN+rVV10": [12.2, 12.6, 12.9, 13.1], "rev-vdW-DF2": ["at once", "at once", "at once", "at once"], "optB88-vdW": ["at once", "at once", "at once", "at once"], "HSE06-D3(BJ)": ["at once", "at once", "at once", "at once"], "ωB97M-V": [12.2, 12.6, 12.9, 13.1]}}, "log10_rate_per_site_per_second_if_it_were_the_only_reaction": {"r²SCAN+rVV10": [3.8, 3.4, 3.1, 2.9], "rev-vdW-DF2": [4.2, 4.2, 4.1, 3.9], "optB88-vdW": [4.2, 4.2, 4.0, 3.8], "HSE06-D3(BJ)": [4.2, 4.0, 3.8, 3.5], "ωB97M-V": [4.2, 4.0, 3.7, 3.5], "spread": [0.4, 0.8, 1.0, 1.0]}}, {"equation": "MoF₆ → MoF₅* + F* (path 2 of 2)", "vibrations": "calculated and estimated", "over_its_transition_state_from_the_bound_molecule": {"log10_prefactor_per_second_at_250_C": 14.4, "log10_rate_constant_per_second": {"r²SCAN+rVV10": [5.2, 7.0, 8.2, 9.0], "rev-vdW-DF2": [6.4, 7.9, 9.0, 9.7], "optB88-vdW": [6.2, 7.8, 8.8, 9.6], "HSE06-D3(BJ)": [5.3, 7.0, 8.2, 9.1], "spread": [1.2, 0.9, 0.8, 0.7]}}, "log10_rate_per_site_per_second_if_it_were_the_only_reaction": {"r²SCAN+rVV10": [4.2, 4.2, 4.1, 4.0], "rev-vdW-DF2": [4.2, 4.2, 4.1, 4.1], "optB88-vdW": [4.2, 4.2, 4.1, 4.1], "HSE06-D3(BJ)": [4.2, 4.2, 4.1, 4.1], "spread": [0.0, 0.0, 0.0, 0.1]}}]}, "notes_on_the_results": {"doubts": ["The face has rearranged under the bound molecule, in that 3 of its Hf–O bonds parted. The binding includes that, and no barrier to it was searched for.", "The search for poses also met a reacted state (MoF₆ → MoF₅(O)* + F*, with what it took from the face in brackets) at about -3.9 eV in r²SCAN+rVV10, below the bound molecule and every product on the surface that is given. No path to it is given, so the molecule may be held more firmly than these values and rates suggest.", "D3's coefficients for Mo switch near these structures, by a step of about 0.09 eV for each such atom, so HSE06-D3(BJ)'s values are less sure."]}, "run_times": ["placing of the adsorbate's starts, by geometry alone: 3 s on 4 vCPUs (AMD EPYC).", "relaxations with a learned potential, and not DFT, 2 runs (100 atoms): 1 to 39 s each on one shared H100.", "anneals by molecular dynamics, and relaxations with a learned potential, and not DFT, 4 runs (100 atoms): 47 to 72 s each on one shared H100.", "search for poses with the learned potential PET-MAD-S 1.6.0 and D3 (100 atoms): 789 s on 16 vCPUs (Intel Xeon).", "r²SCAN+rVV10 relaxation, with the learned potential PET-MAD choosing the steps, 13 runs (93 to 100 atoms): 52 to 1,299 s each on 16 vCPUs (AMD EPYC, Intel Xeon).", "r²SCAN+rVV10 single point, with a search for lower electronic states, 16 runs (93 to 100 atoms): 115 to 458 s each on 16 vCPUs (AMD EPYC, Intel Xeon).", "r²SCAN+rVV10 relaxation of a molecule in the DFT code, with the learned potential PET-MAD choosing the steps (7 atoms): 32 s on 8 vCPUs (AMD EPYC).", "r²SCAN+rVV10 single point of a molecule in the DFT code, with a search for lower electronic states (7 atoms): 32 s on 8 vCPUs (AMD EPYC).", "search for the step's paths with the learned potential PET-MAD and D3(BJ) (100 atoms): 3,941 s on 16 vCPUs (AMD EPYC).", "first guesses at the step's saddles with the learned potential PET-MAD and D3(BJ) (100 atoms): 355 s on 16 vCPUs (Intel Xeon).", "searches for saddles and their ends with a learned potential, and not DFT, 3 runs (100 atoms): 39 to 470 s each on one shared H100.", "turning groups about their bonds, with no energies: 2 s on 4 vCPUs (Intel Xeon).", "checks of the proposed structures with the learned potential PET-MAD and D3(BJ) (100 atoms): 822 s on 8 vCPUs (AMD EPYC).", "r²SCAN+rVV10 search for saddles and their ends in the DFT code, with the learned potential PET-MAD choosing the steps, 3 runs (100 atoms): 604 to 5,139 s each on 32 vCPUs (AMD EPYC, Intel Xeon).", "rev-vdW-DF2 single point of a molecule in the DFT code, with a search for lower electronic states (7 atoms): 16 s on 8 vCPUs (AMD EPYC).", "optB88-vdW single point of a molecule in the DFT code, with a search for lower electronic states (7 atoms): 19 s on 8 vCPUs (AMD EPYC).", "HSE06-D3(BJ) single point of a molecule in the DFT code, with a search for lower electronic states (7 atoms): 9 s on one H200.", "ωB97M-V single point of a molecule in the DFT code, with a search for lower electronic states (7 atoms): 13 s on one H200.", "rev-vdW-DF2 single point, with a search for lower electronic states, 5 runs (93 to 100 atoms): 72 to 223 s each on 16 vCPUs (AMD EPYC, Intel Xeon).", "optB88-vdW single point, with a search for lower electronic states, 5 runs (93 to 100 atoms): 61 to 236 s each on 16 vCPUs (AMD EPYC, Intel Xeon).", "HSE06-D3(BJ) single point, with a search for lower electronic states, 5 runs (93 to 100 atoms): 377 to 1,382 s each on 16 vCPUs (AMD EPYC, Intel Xeon).", "ωB97M-V single point, with a search for lower electronic states, 3 runs (93 to 100 atoms): 1,664 to 4,306 s each on 16 vCPUs (AMD EPYC, Intel Xeon).", "rev-vdW-DF2 single points on 3 structures in the DFT code, with a search for lower electronic states (100 atoms): 159 s on 16 vCPUs (AMD EPYC).", "optB88-vdW single points on 3 structures in the DFT code, with a search for lower electronic states (100 atoms): 163 s on 16 vCPUs (AMD EPYC).", "HSE06-D3(BJ) single points on 3 structures in the DFT code, with a search for lower electronic states (100 atoms): 2,695 s on 16 vCPUs (Intel Xeon).", "ωB97M-V single points on 3 structures in the DFT code, with a search for lower electronic states (100 atoms): 5,800 s on 16 vCPUs (AMD EPYC).", "search for the lowest product with the learned potential PET-MAD and D3(BJ) (100 atoms): 840 s on 16 vCPUs (AMD EPYC).", "r²SCAN+rVV10 search near a path's top in the DFT code, with the learned potential PET-MAD choosing the steps, 2 runs (100 atoms): 506 to 662 s each on 16 vCPUs (Intel Xeon).", "rev-vdW-DF2 single points on 2 structures in the DFT code, with a search for lower electronic states (100 atoms): 285 s on 16 vCPUs (Intel Xeon).", "optB88-vdW single points on 2 structures in the DFT code, with a search for lower electronic states (100 atoms): 157 s on 16 vCPUs (AMD EPYC).", "HSE06-D3(BJ) single points on 2 structures in the DFT code, with a search for lower electronic states (100 atoms): 2,647 s on 16 vCPUs (Intel Xeon).", "r²SCAN+rVV10 force constants by finite differences in the DFT code, 3 runs (93 to 100 atoms): 125 to 1,729 s each on 16 vCPUs (Intel Xeon).", "r²SCAN+rVV10 force constants by finite differences in the DFT code (7 atoms): 161 s on 8 vCPUs (AMD EPYC)."]}